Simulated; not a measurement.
{"formula": "CsAmS2", "space_group": "R-3m", "property": "optical response and colour of a metal", "method": {"name": "r²SCAN+rVV10", "program": "dft", "known_error": "In our tests on 21 metals, its reflectance near 633 nm missed the measured one by 4 percentage points in the median, but by 19 to 28 in copper, TiN and AuAl₂, and in an earlier test by 38 in VN."}, "notes": ["The spectrum is that of independent particles, without local fields or spin–orbit coupling. The free electrons' damping isn't calculated, but taken as 0.1 eV. The transitions between bands are smeared by 0.1 eV, and their lifetimes, which would smooth peaks and dips, are left out.", "A reflectance is a flat surface's at normal incidence, and the colour is that of its mirror reflection in daylight. They and ε are means over polarisations. The film is free-standing and has that mean ε, and the sunlight is AM1.5G. The sphere is far smaller than the wavelength, and a value for a range is a mean over photon energy. The dip is the lowest clear local minimum from 390 to 750 nm, and its place is only rough.", "These are the figures of the magnetic order that is given, and can change much with that order. The plasma energy and colour can be far off if the moments are false. Correlation, which makes the electrons of a narrow f band heavier, is left out, so the real plasma energies are probably lower. r²SCAN+rVV10 misplaces the f levels of Am, so the transitions from or to them are unreliable.", "The lowest plasmon is taken as the first energy at which ε₁ rises through zero with an ε₂ under 2, or under 5 if that zero is sharp. The strongest peak of energy loss can lie far higher. Over 8 eV ε₁ often grazes zero, so the plasmon can be many eV wide, and another zero could have counted. Its energy hasn't been tested against measurement.", "The remaining notes are on the crystal's structure and ground state.", "Nearly all the compounds of Am from which the hull is built are copies of like elements' compounds, so a missing competing phase is likelier than usual.", "A partly filled 5f shell has several states in r²SCAN, and a calculation can end in one that is up to 0.1 eV per atom above the lowest, with another gap and another ranking of the magnetic orders. In our tests against measurement, r²SCAN bound trivalent americium too weakly, by about 0.8 eV for each Am atom, and tetravalent by 0.4. So it can make americium divalent where it really isn't.", "The ground state's moments on americium are the spins alone, without the orbital moments that spin–orbit coupling brings. In trivalent americium, the usual kind, the orbital moment cancels the spin, so americium may really have no moment.", "r²SCAN puts the filled 5f levels of americium too high and the empty ones too low, which can close a gap, and then makes its magnetic order unreliable.", "r²SCAN+rVV10 can give a metal moments that are too large, or that the real one lacks, and can choose the wrong order."], "caution": "The crystal's structure or ground state is in some doubt; see the notes after the results.", "structure": {"cell": {"a": 4.184, "c": 23.797}, "sites": [["Cs", "3a", 0, 0, 0], ["Am", "3b", 0, 0, 0.5], ["S", "6c", 0, 0, 0.2273]], "relaxed_in": "r²SCAN+rVV10", "starting_structure": "a guess, made by putting other elements into another crystal's structure, with its cell estimated from like compounds, by learned potentials and a fit to DFT's volumes"}, "values": {"unscreened_plasma_energy_of_free_electrons_eV": 1.29, "least_unscreened_plasma_energy_over_polarisations_eV": 0.28, "polarisation_of_plasmon_and_onset": "across c", "lowest_plasmon_eV": 18.7, "interband_onset_eV": null, "reflectance_percent": {"450 nm": 17, "550 nm": 21, "633 nm": 20, "650 nm": 20}, "permittivity_at_633_nm": {"ε1": 6.6, "ε2": 1.4}, "dip_in_reflectance": {"wavelength_nm": 400, "reflectance_percent": 16}, "interband_ε2": {"0.5 eV": 1.9, "0.75 eV": 3.6, "1 eV": 0.67, "1.25 eV": 0.52, "1.5 eV": 0.22, "2 eV": 1.7, "3 eV": 1.9, "5 eV": 4.1}, "colour_CIELAB": {"L*": 52, "a*": -1, "b*": 6, "C*": 6}, "sunlight_absorbed_by_an_opaque_piece_percent": 82, "daylight_through_a_10_nm_film_percent": 73, "width_of_hyperbolic_range_eV": 0.13, "absorption_of_a_small_sphere_in_water_um2_per_um3": {"400 to 700 nm": 7.1, "700 to 1350 nm": 1.7}, "mean_interband_ε2_from_800_to_2500_nm": 1.6}, "ground_state": {"method": "r²SCAN+rVV10", "program": "dft", "energy_above_hull_meV_per_atom": 0, "magnetic_order": "ferromagnetic", "kind_of_order_is_decided_in_this_method": false}, "notes_on_the_results": {"notes": ["The free electrons' plasma energy is 1.29 eV (1.6 across c and 0.3 along c). The plasmon is given for light polarised across c, where the crystal conducts best. That polarisation's ε₁ first rises through zero at 0.50 eV, but with an ε₂ of 4.4 that is too damped to count as a plasmon. With such a loss a zero counts only if its width is under a fifth of its energy, and this one's width is 0.19 eV, which depends on the assumed damping. The lowest zero that is sharp, or has little loss, is the plasmon at 18.70 eV.", "Up to 8 eV, the mean ε₂ of the transitions between bands has local peaks of 4.4 at 0.7 eV, 2.8 at 2.3 eV and 5.1 at 5.3 eV. For light polarised across c, the ε₂ of the transitions between bands is already over 1 at 0.3 eV, the lowest energy that is looked at, so no onset is given. But it falls under 1 higher up. Counting only energies below 5 eV, it stays there longest from 0.99 eV, and that stretch ends at 1.69 eV. A clear window, in which it stays under 1 just above the plasmon, is looked for only where the plasmon lies under 5 eV.", "At 633 nm, depending on the polarisation, it reflects 22% across c and 17% along c, a contrast of 4 points by the unrounded values.", "Between 0.5 and 5 eV, a small sphere of it in water absorbs with its most prominent peak at 0.85 eV, where its cross-section for each volume is 9.7 μm² per μm³ and ε is −0.33 + 3.6i for the polarisation that absorbs most. By 5 eV that cross-section has risen further, to 22. The sphere's plasmon needs ε₁ near −3.5 and a small ε₂.", "From 0.3 eV, the lowest energy that is looked at, to 0.43 eV the crystal is hyperbolic: ε₁ is negative for one polarisation and positive for another, and in both larger in size than ε₂. The loss matters least at 0.36 eV, where ε is −12 + 5.9i across c and 5.0 + 0.18i along c. Its upper end is set by the negative ε₁, and just beyond it ε is −3.6 + 3.7i across c.", "The remaining notes are on the crystal's structure and ground state.", "The magnetic order is undecided, since the lowest states are too close to rank with confidence."]}, "run_times": {"this_property": ["r²SCAN+rVV10 single point with independent-particle optics (4 atoms, 2,048 k-points, 46 empty bands, k·p interpolation between the k-points, spin-polarised): 6.2 min on 16 vCPUs (Intel Xeon)."]}}